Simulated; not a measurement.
{"formula": "Cd(SH)Cl", "space_group": "Pmn2_1", "property": "refractive index and optical absorption", "method": {"name": "r²SCAN by independent particles, moved to HSE06's gap, without excitons, local fields, phonons or spin–orbit coupling", "program": "dft", "known_error": "In our tests on 54 crystals with direct gaps over 1.2 eV, it missed the refractive index measured below the gap by 3% on average, while Abbe numbers were about a quarter too high, and absorption near the edge was often only half the measured."}, "notes": ["The onsets share the error of HSE06's gap. In our tests on 150 semiconductors to which it gave 1 to 4 eV, HSE06 missed the measured gap by 0.3 eV on average, and was up to about 1 eV too narrow in ionic ones.", "The remaining notes are on the crystal's structure and ground state.", "The gap in r²SCAN is typically 20 to 30% too narrow, by our tests."], "structure": {"cell": {"a": 3.972, "b": 6.561, "c": 6.05}, "sites": [["Cd", "2a", 0, 0.2404, 0], ["H", "2a", 0, 0.7766, 0.1002], ["S", "2a", 0, 0.9134, 0.2668], ["Cl", "2a", 0, 0.5829, 0.7413]], "relaxed_in": "r²SCAN", "starting_structure": "a calculated one, made by putting other elements into a structure from the Materials Project or the Crystallography Open Database and relaxing it with the learned potential PET-OMat"}, "values": {"refractive_index_at_long_wavelengths": 2.02, "electronic_permittivity": 4.07, "refractive_index_at_589_nm": 2.08, "refractive_index_at_589_nm_by_polarisation": {"along a": 2.09, "along b": 2.07, "along c": 2.09}, "birefringence_at_long_wavelengths": 0.018, "birefringence_at_589_nm": 0.025, "abbe_number": 20, "onset_of_direct_absorption_at_1_per_μm_eV": 3.21, "onset_above_band_gap_eV": 0.3, "onset_of_direct_absorption_at_10_per_μm_eV": 4.65, "direct_absorption_at_589_nm_per_μm": 0, "efficiency_of_an_ideal_solar_cell_0.5_μm_thick_by_direct_absorption_percent": 2.7}, "ground_state": {"method": "r²SCAN", "program": "dft", "energy_above_hull_meV_per_atom": 0, "magnetic_order": "none"}, "notes_on_the_results": {"notes": ["Every transition is moved up by 0.58 eV, which makes the least direct gap 3.03 eV, as in HSE06. The band gap in HSE06 is 2.91 eV, and without phonons nothing is absorbed between the two.", "The transition across r²SCAN's least direct gap, at Γ, is allowed: its Kane energy 2|p|²/m is 1.20 eV, as a mean over polarisations (3.6 along a, 0.00 along b and 0.00 along c).", "Some polarisation reaches 1 per μm at 3.05 eV, and at 3.77 eV all of them do, a spread of 0.72 eV. By axis, it is first reached at 3.05 eV along a, 3.77 eV along b and 3.48 eV along c.", "Up to 10 eV, the mean ε₂, smoothed by 0.1 eV, has peaks of 4.3 at 5.6 eV, 6.1 at 7.2 eV, 5.9 at 8.1 eV and 4.1 at 9.4 eV.", "Sunlight (AM1.5G) offers 2.4 mA/cm² above the band gap of 2.91 eV, of which a film 500 nm thick on a mirror, with no reflection at its front, absorbs 1.1 by direct transitions. With only the radiative loss of a perfect absorber with that gap, a film's efficiency would be 2.7%."]}, "run_times": {"this_property": ["HSE06 single point with band energies (8 atoms, 64 k-points, bands at 2 k-points): 12 s on 16 vCPUs (AMD EPYC).", "r²SCAN single point with independent-particle optics (8 atoms, 120 k-points, 60-point k-mesh for the optics, 66 bands, k·p interpolation between the k-points): 29 s on 4 vCPUs (AMD EPYC).", "r²SCAN single point with independent-particle optics (8 atoms, 120 k-points, 1 k-point for the optics, 14 empty bands): 11 s on 4 vCPUs (AMD EPYC).", "Together these used 5.9 vCPU-minutes."]}}